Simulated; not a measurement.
{"formula": "Mg6PdCu", "space_group": "I4/mmm", "property": "optical response and colour of a metal", "method": {"name": "r²SCAN", "program": "dft", "known_error": "In our tests on 21 metals, its reflectance near 633 nm missed the measured one by 4 percentage points in the median, but by 19 to 28 in copper, TiN and AuAl₂, and in an earlier test by 38 in VN."}, "notes": ["The spectrum is that of independent particles, without local fields or spin–orbit coupling. The free electrons' damping isn't calculated, but taken as 0.1 eV. The transitions between bands are smeared by 0.1 eV, and their lifetimes, which would smooth peaks and dips, are left out.", "A reflectance is a flat surface's at normal incidence, and the colour is that of its mirror reflection in daylight. They and ε are means over polarisations. The film is free-standing and has that mean ε, and the sunlight is AM1.5G. The sphere is far smaller than the wavelength, and a value for a range is a mean over photon energy.", "The lowest plasmon is taken as the first energy at which ε₁ rises through zero with an ε₂ under 2, or under 5 if that zero is sharp. The strongest peak of energy loss can lie far higher. Over 8 eV ε₁ often grazes zero, so the plasmon can be many eV wide, and another zero could have counted. Its energy hasn't been tested against measurement."], "structure": {"cell": {"a": 4.565, "c": 14.413}, "sites": [["Mg", "4e", 0, 0, 0.2485], ["Mg", "8g", 0, 0.5, 0.1033], ["Pd", "2a", 0, 0, 0], ["Cu", "2b", 0, 0, 0.5]], "relaxed_in": "r²SCAN", "starting_structure": "a calculated one from the Alexandria database"}, "values": {"unscreened_plasma_energy_of_free_electrons_eV": 6.95, "least_unscreened_plasma_energy_over_polarisations_eV": 6.47, "polarisation_of_plasmon_and_onset": "none, as they are those of the mean ε", "lowest_plasmon_eV": 11.54, "interband_onset_eV": null, "reflectance_percent": {"450 nm": 81, "550 nm": 78, "633 nm": 78, "650 nm": 78}, "permittivity_at_633_nm": {"ε1": -21, "ε2": 18}, "interband_ε2": {"0.5 eV": 43, "0.75 eV": 36, "1 eV": 29, "1.25 eV": 38, "1.5 eV": 34, "2 eV": 16, "3 eV": 4.9, "5 eV": 2.1}, "plasmonic_quality_−ε1/ε2_at_633_nm": 1.2, "colour_CIELAB": {"L*": 91, "a*": 0, "b*": -2, "C*": 2}, "sunlight_absorbed_by_an_opaque_piece_percent": 20, "daylight_through_a_10_nm_film_percent": 21, "width_of_hyperbolic_range_eV": 0.0, "absorption_of_a_small_sphere_in_water_um2_per_um3": {"400 to 700 nm": 11, "700 to 1350 nm": 2.8}, "mean_interband_ε2_from_800_to_2500_nm": 35}, "ground_state": {"method": "r²SCAN", "program": "dft", "energy_above_hull_meV_per_atom": 41, "magnetic_order": "none"}, "notes_on_the_results": {"notes": ["The free electrons' plasma energy is 6.95 eV (7.2 across c and 6.5 along c). With the transitions between bands, the lowest plasmon lies at 11.54 eV, where the mean ε₁ rises through zero and ε₂, with the free electrons' part, is 0.59.", "Up to 8 eV, the mean ε₂ of the transitions between bands has a local peak of 39 at 1.3 eV. It is already over 1 at 0.3 eV, the lowest energy that is looked at, so no onset is given. A clear window, in which it stays under 1 just above the plasmon, is looked for only where the plasmon lies under 5 eV.", "At 633 nm, depending on the polarisation, it reflects 75% across c and 83% along c, a contrast of 7 points by the unrounded values.", "The absorption of a small sphere of it in water has no strong, clear peak between 0.5 and 5 eV, but rises to 261 μm² per μm³ by 5 eV. The sphere's plasmon needs ε₁ near −3.5 and a small ε₂."]}, "run_times": {"this_property": ["r²SCAN single point with independent-particle optics (8 atoms, 400 k-points, 200-point k-mesh for the optics, 101 bands, k·p interpolation between the k-points): 43 s on 4 vCPUs (AMD EPYC)."]}}